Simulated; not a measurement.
{"formula": "KLiTl2Cl8", "space_group": "I-4", "property": "refractive index and optical absorption", "method": {"name": "r²SCAN+rVV10 by independent particles, moved to HSE06's gap, without excitons, local fields, phonons or spin–orbit coupling", "program": "dft", "known_error": "In our tests on 54 crystals with direct gaps over 1.2 eV, it missed the refractive index measured below the gap by 3% on average, while Abbe numbers were about a quarter too high, and absorption near the edge was often only half the measured."}, "notes": ["If p, d or f levels of Tl form a band edge, spin–orbit coupling mixes them, which can shrink the spread between polarisations.", "The onsets share the error of HSE06's gap. In our tests on 150 semiconductors to which it gave 1 to 4 eV, HSE06 missed the measured gap by 0.3 eV on average, and was up to about 1 eV too narrow in ionic ones.", "The remaining notes are on the crystal's structure and ground state.", "The gap of a halide in r²SCAN+rVV10 is typically 25 to 35% too narrow, by our tests."], "values": {"refractive_index_at_long_wavelengths": 1.87, "electronic_permittivity": 3.49, "refractive_index_at_589_nm": 1.94, "refractive_index_at_589_nm_by_polarisation": {"across c": 1.96, "along c": 1.89}, "birefringence_at_long_wavelengths": 0.059, "birefringence_at_589_nm": 0.067, "abbe_number": 15, "onset_of_direct_absorption_at_1_per_μm_eV": 3.37, "onset_above_band_gap_eV": 0.02, "onset_of_direct_absorption_at_10_per_μm_eV": 3.8, "direct_absorption_at_589_nm_per_μm": 0, "efficiency_of_an_ideal_solar_cell_0.5_μm_thick_by_direct_absorption_percent": 1.9}, "structure": {"cell": {"a": 6.567, "c": 14.932}, "sites": [["K", "2a", 0, 0, 0], ["Li", "2c", 0, 0.5, 0.25], ["Tl", "2b", 0, 0, 0.5], ["Tl", "2d", 0, 0.5, 0.75], ["Cl", "8g", 0.1818, 0.2491, 0.4073], ["Cl", "8g", 0.1958, 0.7707, 0.8278]], "relaxed_in": "r²SCAN+rVV10", "starting_structure": "a calculated one from the Alexandria database"}, "ground_state": {"method": "r²SCAN+rVV10", "program": "dft", "energy_above_hull_meV_per_atom": 48, "magnetic_order": "none"}, "notes_on_the_results": {"notes": ["Every transition is moved up by 0.90 eV, which makes the least direct gap 3.34 eV, as in HSE06. That is also its band gap.", "The transition across r²SCAN+rVV10's least direct gap, at Γ, is allowed: its Kane energy 2|p|²/m is 1.22 eV, as a mean over polarisations (1.8 across c and 0.00 along c). That is summed over the 2 transitions within about 0.03 eV of the lowest.", "Some polarisation reaches 1 per μm at 3.35 eV, and at 3.48 eV all of them do, a spread of 0.12 eV. By axis, it is first reached at 3.35 eV across c and 3.48 eV along c.", "Up to 10 eV, the mean ε₂, smoothed by 0.1 eV, has peaks of 3.8 at 4.5 eV, 2.2 at 6.2 eV and 4.2 at 9.3 eV."]}, "run_times": {"this_property": ["HSE06 single point with band energies (12 atoms, 32 k-points, bands at 3 k-points): 23 s on 16 vCPUs (Intel Xeon).", "r²SCAN+rVV10 single point with independent-particle optics (12 atoms, 75 k-points, 105 bands, k·p interpolation between the k-points): 37 s on 4 vCPUs (Intel Xeon).", "r²SCAN+rVV10 single point with independent-particle optics (12 atoms, 75 k-points, 1 k-point for the optics, 22 empty bands): 39 s on 4 vCPUs (Intel Xeon).", "Together these used 11 vCPU-minutes."]}}